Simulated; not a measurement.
{"formula": "La2Cu3Ga5", "space_group": "P-4m2", "property": "plasma frequency and Fermi velocity", "method": {"name": "r²SCAN", "program": "The DFT code and BoltzTraP2 26.3.1", "known_error": "In our tests on 28 metals, its plasma frequencies missed the measured ones by 13% in the median and were mostly too high, most of all in the magnets Fe and FeSn, at 1.7 and 2.6 times the measured."}, "notes": ["BoltzTraP2 interpolated the bands from 276 irreducible k-points. The sums over the Fermi surface are at 300 K, without spin–orbit coupling. The plasma frequency is Drude's, unscreened. All electrons are taken to have one mean free path λ, which isn't calculated. Correlations that make electrons heavier are left out."], "structure": {"cell": {"a": 4.284, "c": 10.22}, "sites": [["La", "2g", 0, 0.5, 0.2438], ["Cu", "1a", 0, 0, 0], ["Cu", "1b", 0.5, 0.5, 0], ["Cu", "1c", 0.5, 0.5, 0.5], ["Ga", "1d", 0, 0, 0.5], ["Ga", "2g", 0, 0.5, 0.6339], ["Ga", "2g", 0, 0.5, 0.8833]], "relaxed_in": "r²SCAN", "starting_structure": "a calculated one from the Materials Project"}, "values": {"plasma_frequency_eV": 4.75, "rms_fermi_velocity_1e5_m_per_s": 6.52, "resistivity_times_mean_free_path_1e-16_ohm_m2": 15.0, "lowest_plasma_frequency_eV": 4.69, "highest_plasma_frequency_eV": 4.78, "resistivity_times_mean_free_path_along_best_axis_1e-16_ohm_m2": 14.0, "resistivity_times_mean_free_path_along_worst_axis_1e-16_ohm_m2": 17.4}, "ground_state": {"method": "r²SCAN", "program": "dft", "energy_above_hull_meV_per_atom": 18, "magnetic_order": "none"}, "notes_on_the_results": {"notes": ["The plasma frequency is 4.78 eV in the ab plane and 4.69 along c, with a root mean square of 4.75. On their own k-mesh, these sums have 0.38 states per eV and atom at the Fermi level.", "The resistivity times λ is 14.0 × 10⁻¹⁶ Ω m² in the ab plane and 17.4 along c, with a harmonic mean of 15.0.", "The remaining notes are on the crystal's structure and ground state.", "Another structure of this formula, one from Alexandria in space group Ibam, lies 18 meV per atom below the crystal."]}, "run_times": {"this_property": ["r²SCAN single point with band energies (10 atoms, 256 k-points, bands at 50 k-points): 26 s on 4 vCPUs (AMD EPYC).", "r²SCAN single point with band energies, 4 runs (10 atoms, 256 k-points): from 16 s (bands at 126 k-points) to 32 s (bands at 320 k-points) on 16 vCPUs (AMD EPYC), summing to 96 s.", "BoltzTraP2, band interpolation and Boltzmann transport, 3 runs (10 atoms, 5 bands): from 5 s (50 irreducible k-points) to 7 s (276 irreducible k-points) on 4 vCPUs (AMD EPYC), summing to 17 s.", "Together these used 28 vCPU-minutes."]}}